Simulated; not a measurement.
{"formula": "SrIn2SnBi2", "space_group": "Pmc2_1", "property": "plasma frequency and Fermi velocity", "method": {"name": "r²SCAN+rVV10", "program": "The DFT code and BoltzTraP2 26.3.1", "known_error": "In our tests on 28 metals, its plasma frequencies missed the measured ones by 13% in the median and were mostly too high, most of all in the magnets Fe and FeSn, at 1.7 and 2.6 times the measured."}, "notes": ["BoltzTraP2 interpolated the bands from 1638 irreducible k-points. The sums over the Fermi surface are at 300 K, without spin–orbit coupling. The plasma frequency is Drude's, unscreened. All electrons are taken to have one mean free path λ, which isn't calculated. Correlations that make electrons heavier are left out."], "caution": "The crystal's structure or ground state is in some doubt; see the notes after the results.", "values": {"plasma_frequency_eV": 2.51, "rms_fermi_velocity_1e5_m_per_s": 5.44, "resistivity_times_mean_free_path_1e-16_ohm_m2": 44.9, "lowest_plasma_frequency_eV": 2.3, "highest_plasma_frequency_eV": 2.77, "resistivity_times_mean_free_path_along_best_axis_1e-16_ohm_m2": 39.6, "resistivity_times_mean_free_path_along_worst_axis_1e-16_ohm_m2": 50.9}, "structure": {"cell": {"a": 4.743, "b": 10.766, "c": 7.616}, "sites": [["Sr", "2a", 0, 0.1083, 0], ["In", "2a", 0, 0.3175, 0.3474], ["In", "2b", 0.5, 0.416, 0.0801], ["Sn", "2b", 0.5, 0.1968, 0.6851], ["Bi", "2a", 0, 0.3824, 0.7396], ["Bi", "2b", 0.5, 0.0969, 0.3164]], "relaxed_in": "r²SCAN+rVV10", "starting_structure": "a calculated one from the Alexandria database"}, "ground_state": {"method": "r²SCAN+rVV10", "program": "dft", "energy_above_hull_meV_per_atom": 144, "magnetic_order": "none"}, "notes_on_the_results": {"notes": ["The plasma frequency is 2.77 eV along b, 2.45 along c and 2.30 along a, with a root mean square of 2.51. On their own k-mesh, these sums have 0.27 states per eV and atom at the Fermi level.", "The resistivity times λ is 39.6 × 10⁻¹⁶ Ω m² along b, 45.8 along c and 50.9 along a, with a harmonic mean of 44.9.", "The remaining notes are on the crystal's structure and ground state.", "The crystal's relaxation moved far from the starting structure."]}, "run_times": {"this_property": ["r²SCAN+rVV10 single point with band energies, 9 runs (12 atoms, 120 k-points): from 17 s (bands at 108 k-points) to 89 s (bands at 1,638 k-points) on 16 vCPUs, summing to 5.5 min.", "BoltzTraP2, band interpolation and Boltzmann transport, 5 runs (12 atoms, 7 bands): from 3 s (48 irreducible k-points) to 14 s (1,638 irreducible k-points) on 4 vCPUs (AMD EPYC), summing to 28 s.", "Together these used 90 vCPU-minutes."]}}